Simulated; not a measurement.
{"formula": "Cs3Ca2MgCl9", "space_group": "P-3m1", "property": "effective masses", "method": {"name": "r²SCAN+rVV10 without spin–orbit coupling or phonons, as the bare bands' conductivity masses, averaged over each edge's carriers at 300 K", "program": "The DFT code and BoltzTraP2 26.3.1", "known_error": "In our tests against HSE06 with spin–orbit coupling, r²SCAN's mean masses were 8% off for the electrons of 12 semiconductors and 13% off for the holes of nine, which were mostly too light."}, "notes": ["A carrier's mass is the harmonic mean over directions.", "The distance to the next band is the least at one k-point, among the states within 0.1 eV of the edge.", "Spin–orbit coupling splits a degenerate valence top, and can make the holes' density-of-states mass lighter.", "The remaining notes are on the crystal's structure and ground state.", "The gap of a halide in r²SCAN+rVV10 is typically 25 to 35% too narrow, by our tests."], "structure": {"cell": {"a": 7.421, "c": 9.1}, "sites": [["Cs", "1a", 0, 0, 0], ["Cs", "2d", "1/3", "2/3", 0.3333], ["Ca", "2d", "1/3", "2/3", 0.8232], ["Mg", "1b", 0, 0, 0.5], ["Cl", "3e", 0.5, 0, 0], ["Cl", "6i", 0.1595, 0.8405, 0.658]], "relaxed_in": "r²SCAN+rVV10", "starting_structure": "a calculated one from the Alexandria database"}, "values": {"electron_mass_mₑ": 0.92, "electron_masses_by_direction_mₑ": {"in the ab plane": 0.91, "along c": 0.93}, "electron_density_of_states_mass_mₑ": 1.2, "effective_density_of_conduction_states_at_300_K_per_cm3": 3.1e+19, "conduction_bottom_at": "Γ", "distance_to_the_next_conduction_band_eV": 0.01, "hole_mass_mₑ": 2.3, "hole_masses_by_direction_mₑ": {"in the ab plane": 2.3, "along c": 2.4}, "hole_density_of_states_mass_mₑ": 8.4, "effective_density_of_valence_states_at_300_K_per_cm3": 6.1e+20, "valence_top_at": "A", "distance_to_the_next_valence_band_eV": 0.0}, "ground_state": {"method": "r²SCAN+rVV10", "program": "dft", "energy_above_hull_meV_per_atom": 1, "magnetic_order": "none"}, "notes_on_the_results": {"notes": ["Three bands meet at the valence top, to within 5 meV."]}, "run_times": {"this_property": ["r²SCAN+rVV10 single point with band energies, 6 runs (15 atoms, 18 k-points): from 8 s (bands at 24 k-points) to 44 s (bands at 320 k-points) on 16 vCPUs (Intel Xeon), summing to 2.2 min.", "BoltzTraP2, band interpolation and Boltzmann transport (15 atoms, 13 bands, 473 irreducible k-points): 11 s on 4 vCPUs (AMD EPYC).", "Together these used 36 vCPU-minutes."]}}